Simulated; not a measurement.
{"material": "amorphous SiO₂/largely crystalline HfO₂ with an oxide layer of 50% Mg and 50% Rb", "family": "dipole layers between amorphous silica and largely crystalline hafnia", "design": {"dopant": "Rb", "codopant": "Mg", "share": 50}, "added_cations_1e14_per_cm2": {"Mg": 3.63, "Rb": 3.63}, "method": "Learned potentials made this structure. NEP89 quenched the two films, and PET-MAD relaxed them, and then, with every mass set to 25 u, melted the middle of the stack at 5000 K, held it at 3200 K for 4.5 ps, cooled it to 1400 K in 9 ps and then to 100 K, and relaxed it. r²SCAN at 500 eV (PAW, Γ point, dipole correction) then relaxed it for up to 12 steps, towards 0.12 eV/Å. Atoms tagged 0 stayed where the potentials put them, and those tagged 2 moved as one body. The undoped stacks' and crystalline oxides' values were calculated beforehand in the DFT code, with the same PAW files. A threshold shift is the vacuum step of a blank, which is the same stack with a layer of HfO₂, less this stack's.", "check_against_measurements": "This method missed its check: for six elements, differences between mean shifts were 0.32 V off, where 0.25 was allowed and predicting no change gives 0.44. That supports a large change's direction, and not its size. The other quantities are unchecked. No measured shift was compared for Rb.", "limits": "There is no silicon channel, gate metal or fixed charge, and the layer was put at the interface by hand. The potentials have no explicit long-range electrostatics. PET-MAD's energies favour large dipoles more than r²SCAN's do, so it probably exaggerates differences between layers. The slab's free faces can set its gap. The melt's height is fixed by an assumed volume for each oxide, which the added thickness mostly repeats.", "note": "This is one small glass. Its step scatters from glass to glass by 0.6 to 1.2 V, depending on the layer, so only the mean of many is a prediction. A state's shares are as the DFT code divides it among the atoms, and another division would give other shares.", "zero_of_the_shifts": "The blank only adds HfO₂ to HfO₂, which should shift nothing, yet its vacuum step lies 0.26 ± 0.05 V from that of the stack with no layer, for an unknown cause. So the zero of these shifts is unsure by about that much, and those from the blank were mostly more negative than the measured ones.", "threshold_shift_of_all_cells_V": {"mean": -1.329, "standard_error": 0.092, "cells": 126, "mean_from_the_stack_with_no_layer": -1.071}, "r2SCAN": {"vacuum_step_hafnia_less_silica_eV": 1.218, "slab_gap_eV": 2.553, "highest_filled_state_shares": {"O": 0.94, "Si": 0.0, "Hf": 0.05, "Mg": 0.0, "Rb": 0.0}, "lowest_empty_state_shares": {"O": 0.6, "Si": 0.35, "Hf": 0.0, "Mg": 0.05, "Rb": 0.01}, "threshold_shift_V": -2.485, "largest_force_left_eV_per_angstrom": 0.038, "dopants": {"Mg": {"effective_coordination_number": 3.9, "oxygen_bond_angstrom": 2.007, "share_of_its_oxygens_on_Si": 0.4, "share_of_its_oxygens_on_Hf": 0.67}, "Rb": {"effective_coordination_number": 5.96, "oxygen_bond_angstrom": 2.932, "share_of_its_oxygens_on_Si": 0.52, "share_of_its_oxygens_on_Hf": 0.65}}, "Si_O_Si_bridges": 43, "oxygens_on_one_Si": 10, "O_O_bonds": 0}, "structure_from_the_learned_potentials": {"cell_angstrom": [10.5, 10.5, 29.0], "elements": "O O Si O O O O O O Si Si O Si Si Si O O O Si O O O Si O O O Si Si O O Si O O O Si O Si O O Si O O O O O Si O Si O Si Si O O Si Si Si O O O O O Si O O O O Si Si O O O O Hf O O Hf Hf O O Hf O O O Hf O O O O O O O O O Hf O O O Hf Hf O O Hf O Hf O O Hf O Hf O Hf O O O Hf O Hf Hf O O O O O Hf Hf O Hf Hf Hf Hf O O O O O O Hf O O O O Hf O O O O O Mg O Rb Rb O Rb Mg Mg Mg O Rb", "tags": "01111011100000101111101111100001011011100010001001100011011011101101010121122121111122211211222211222111122221212111122222112112111111221122222211111111111111", "positions_angstrom": [[4.499, 5.243, 8.273], [1.965, 2.574, 9.944], [2.571, 5.201, 12.183], [5.976, 2.232, 12.397], [0.41, 8.796, 12.14], [5.368, 9.921, 8.102], [7.727, 3.711, 10.85], [8.838, 1.522, 12.079], [5.362, 5.57, 15.758], [0.792, 3.009, 8.923], [7.914, 2.068, 6.649], [8.447, 5.785, 8.782], [2.76, 0.124, 5.908], [0.438, 2.083, 6.138], [8.724, 6.927, 9.922], [2.792, 8.955, 5.495], [8.147, 6.272, 11.372], [10.304, 7.178, 10.146], [5.235, 5.72, 17.321], [7.816, 8.194, 9.661], [10.069, 1.762, 14.734], [0.823, 3.657, 5.754], [3.486, 8.861, 11.227], [3.693, 1.547, 11.543], [7.739, 2.718, 14.204], [5.865, 5.707, 10.489], [2.212, 2.198, 11.503], [3.788, 9.513, 8.296], [1.086, 4.467, 8.204], [6.609, 2.054, 5.644], [2.963, 7.455, 6.326], [4.931, 8.323, 11.601], [4.731, 3.863, 6.018], [4.964, 3.375, 10.162], [4.548, 4.887, 9.849], [4.02, 1.155, 5.49], [0.888, 7.434, 11.317], [2.887, 9.628, 12.558], [5.224, 2.982, 14.79], [8.201, 5.135, 7.325], [9.337, 1.757, 5.896], [6.716, 5.608, 6.756], [9.727, 3.615, 12.643], [8.079, 3.522, 7.353], [2.84, 0.066, 7.528], [6.01, 0.874, 8.518], [2.354, 7.801, 10.757], [5.057, 2.26, 6.176], [9.622, 5.495, 6.555], [9.112, 2.951, 11.24], [5.136, 2.053, 11.048], [3.342, 8.028, 7.803], [1.396, 0.926, 5.448], [5.08, 5.308, 6.743], [1.3, 10.024, 12.76], [7.08, 5.065, 11.462], [7.493, 1.018, 7.839], [1.196, 1.031, 12.074], [1.142, 6.047, 12.131], [1.676, 6.366, 6.343], [3.227, 5.26, 10.654], [6.282, 3.235, 13.643], [9.973, 2.973, 9.89], [4.261, 6.503, 5.945], [3.563, 9.765, 9.876], [6.871, 3.022, 17.338], [0.707, 5.04, 6.692], [9.181, 2.305, 13.533], [0.707, 1.94, 7.72], [2.18, 3.577, 12.375], [5.08, 1.998, 7.789], [5.963, 1.003, 10.128], [9.018, 4.77, 22.013], [2.099, 9.834, 19.916], [4.075, 2.082, 17.954], [3.766, 2.184, 23.118], [7.266, 2.184, 23.12], [2.115, 4.836, 19.921], [5.516, 6.133, 23.493], [0.259, 0.313, 16.149], [4.068, 4.739, 17.872], [7.168, 8.519, 18.074], [8.683, 5.027, 19.824], [7.965, 0.076, 18.467], [0.262, 8.907, 21.737], [9.019, 3.328, 23.542], [3.766, 8.906, 21.734], [5.614, 7.195, 19.988], [6.735, 5.618, 18.097], [3.77, 6.184, 21.535], [4.842, 0.184, 15.489], [9.104, 9.666, 19.875], [7.261, 8.905, 21.735], [9.011, 10.019, 22.02], [7.264, 6.186, 21.535], [9.012, 0.884, 23.492], [1.952, 7.477, 19.078], [0.378, 8.945, 19.121], [5.514, 10.022, 22.023], [7.271, 3.656, 21.726], [2.015, 3.326, 23.536], [0.471, 5.557, 18.952], [5.562, 3.85, 19.972], [3.617, 3.567, 19.428], [10.498, 3.776, 18.384], [0.267, 6.187, 21.533], [5.519, 4.772, 22.011], [5.515, 0.888, 23.499], [0.263, 7.429, 23.123], [2.166, 0.935, 16.354], [3.765, 7.43, 23.123], [0.824, 8.884, 17.004], [9.01, 8.574, 23.547], [5.259, 9.852, 19.936], [7.476, 6.976, 19.451], [1.102, 10.035, 14.352], [5.433, 1.897, 16.535], [0.265, 2.183, 23.117], [2.014, 6.13, 23.489], [3.769, 3.654, 21.725], [2.015, 0.884, 23.49], [0.262, 0.936, 21.533], [6.256, 0.342, 17.496], [7.376, 3.581, 19.182], [7.261, 7.43, 23.124], [9.677, 7.256, 18.892], [2.371, 7.533, 17.033], [2.014, 10.018, 22.018], [5.479, 9.046, 16.732], [4.077, 8.35, 19.657], [3.319, 8.112, 15.357], [1.146, 5.969, 17.023], [2.141, 2.196, 19.588], [8.894, 10.417, 16.743], [3.772, 0.936, 21.536], [2.014, 8.573, 23.546], [2.581, 0.686, 18.368], [3.528, 5.721, 13.316], [7.262, 0.936, 21.536], [0.267, 3.656, 21.722], [5.512, 8.577, 23.552], [2.018, 4.77, 22.011], [9.015, 6.132, 23.491], [5.517, 3.33, 23.538], [0.466, 0.541, 18.282], [6.501, 4.728, 12.946], [4.539, 7.227, 17.638], [0.098, 2.168, 19.592], [3.591, 9.414, 17.813], [6.658, 10.027, 13.192], [9.079, 4.263, 16.139], [6.159, 8.188, 15.152], [2.538, 3.908, 15.478], [6.136, 7.735, 10.31], [3.06, 10.048, 15.073], [4.693, 6.866, 14.488], [8.482, 1.903, 19.267], [8.824, 7.682, 15.976]]}, "structure_after_r2SCAN": {"cell_angstrom": [10.5, 10.5, 29.0], "elements": "O O Si O O O O O O Si Si O Si Si Si O O O Si O O O Si O O O Si Si O O Si O O O Si O Si O O Si O O O O O Si O Si O Si Si O O Si Si Si O O O O O Si O O O O Si Si O O O O Hf O O Hf Hf O O Hf O O O Hf O O O O O O O O O Hf O O O Hf Hf O O Hf O Hf O O Hf O Hf O Hf O O O Hf O Hf Hf O O O O O Hf Hf O Hf Hf Hf Hf O O O O O O Hf O O O O Hf O O O O O Mg O Rb Rb O Rb Mg Mg Mg O Rb", "tags": "01111011100000101111101111100001011011100010001001100011011011101101010121122121111122211211222211222111122221212111122222112112111111221122222211111111111111", "positions_angstrom": [[4.499, 5.243, 8.273], [1.988, 2.587, 9.902], [2.544, 5.226, 12.132], [6.014, 2.322, 12.327], [0.404, 8.836, 12.024], [5.368, 9.921, 8.102], [7.722, 3.795, 10.724], [8.818, 1.606, 12.027], [5.542, 5.693, 15.524], [0.792, 3.009, 8.923], [7.914, 2.068, 6.649], [8.447, 5.785, 8.782], [2.76, 0.124, 5.908], [0.438, 2.083, 6.138], [8.738, 6.977, 9.866], [2.792, 8.955, 5.495], [8.128, 6.362, 11.318], [10.323, 7.198, 10.065], [5.298, 5.826, 17.077], [7.831, 8.236, 9.572], [10.096, 1.907, 14.626], [0.823, 3.657, 5.754], [3.486, 8.876, 11.199], [3.699, 1.592, 11.534], [7.699, 2.794, 14.157], [5.848, 5.75, 10.445], [2.211, 2.227, 11.471], [3.788, 9.513, 8.296], [1.086, 4.467, 8.204], [6.609, 2.054, 5.644], [2.963, 7.455, 6.326], [4.938, 8.354, 11.562], [4.731, 3.863, 6.018], [4.966, 3.398, 10.119], [4.536, 4.906, 9.845], [4.02, 1.155, 5.49], [0.899, 7.463, 11.248], [2.865, 9.665, 12.48], [5.121, 3.115, 14.642], [8.201, 5.135, 7.325], [9.337, 1.757, 5.896], [6.716, 5.608, 6.756], [9.644, 3.739, 12.569], [8.079, 3.522, 7.353], [2.84, 0.066, 7.528], [6.01, 0.874, 8.518], [2.376, 7.803, 10.701], [5.057, 2.26, 6.176], [9.622, 5.495, 6.555], [9.076, 3.019, 11.185], [5.135, 2.092, 11.029], [3.342, 8.028, 7.803], [1.396, 0.926, 5.448], [5.08, 5.308, 6.743], [1.283, 10.062, 12.678], [7.088, 5.125, 11.391], [7.493, 1.018, 7.839], [1.182, 1.058, 11.975], [1.116, 6.078, 12.07], [1.676, 6.366, 6.343], [3.187, 5.262, 10.595], [6.255, 3.339, 13.583], [9.967, 2.984, 9.856], [4.261, 6.503, 5.945], [3.548, 9.797, 9.856], [6.876, 3.154, 17.134], [0.707, 5.04, 6.692], [9.146, 2.416, 13.48], [0.707, 1.94, 7.72], [2.134, 3.61, 12.324], [5.08, 1.998, 7.789], [5.954, 1.018, 10.118], [9.04, 4.91, 21.753], [2.142, 9.928, 19.678], [4.126, 2.175, 17.817], [3.789, 2.323, 22.858], [7.289, 2.324, 22.86], [2.135, 4.974, 19.65], [5.538, 6.272, 23.233], [0.267, 0.427, 16.049], [4.12, 4.825, 17.579], [7.181, 8.657, 17.85], [8.748, 5.154, 19.576], [7.939, 0.229, 18.307], [0.285, 9.047, 21.477], [9.042, 3.468, 23.282], [3.788, 9.046, 21.474], [5.64, 7.34, 19.75], [6.775, 5.748, 17.895], [3.793, 6.324, 21.274], [4.855, 0.31, 15.288], [9.106, 9.773, 19.641], [7.283, 9.045, 21.475], [9.033, 10.159, 21.76], [7.287, 6.326, 21.274], [9.034, 1.024, 23.232], [1.956, 7.584, 18.844], [0.384, 9.058, 18.921], [5.536, 10.162, 21.763], [7.293, 3.796, 21.466], [2.038, 3.466, 23.276], [0.457, 5.668, 18.724], [5.582, 4.022, 19.722], [3.637, 3.71, 19.198], [10.534, 3.891, 18.105], [0.289, 6.327, 21.273], [5.541, 4.912, 21.751], [5.538, 1.027, 23.239], [0.286, 7.569, 22.863], [2.181, 1.076, 16.193], [3.787, 7.57, 22.863], [0.825, 9.003, 16.798], [9.033, 8.714, 23.287], [5.246, 9.983, 19.642], [7.501, 7.133, 19.229], [1.051, 10.105, 14.246], [5.43, 2.026, 16.375], [0.287, 2.323, 22.856], [2.037, 6.27, 23.229], [3.791, 3.794, 21.464], [2.037, 1.024, 23.23], [0.285, 1.075, 21.273], [6.28, 0.48, 17.272], [7.403, 3.73, 18.974], [7.284, 7.57, 22.864], [9.684, 7.388, 18.63], [2.36, 7.633, 16.809], [2.037, 10.158, 21.758], [5.51, 9.177, 16.56], [4.077, 8.45, 19.429], [3.267, 8.183, 15.112], [1.112, 6.1, 16.776], [2.15, 2.344, 19.365], [8.898, 10.556, 16.598], [3.795, 1.075, 21.275], [2.037, 8.713, 23.285], [2.626, 0.805, 18.208], [3.537, 5.762, 13.215], [7.284, 1.076, 21.276], [0.289, 3.796, 21.462], [5.534, 8.717, 23.292], [2.041, 4.91, 21.751], [9.037, 6.272, 23.231], [5.54, 3.47, 23.278], [0.498, 0.644, 18.124], [6.525, 4.807, 12.865], [4.568, 7.319, 17.38], [0.119, 2.311, 19.368], [3.586, 9.508, 17.532], [6.683, 10.16, 13.132], [9.014, 4.491, 15.966], [6.156, 8.33, 14.956], [2.386, 3.928, 15.423], [6.189, 7.767, 10.326], [3.06, 10.149, 15.0], [4.704, 6.98, 14.347], [8.513, 2.052, 19.044], [8.839, 7.818, 15.749]]}, "run_times": ["melt and quench of 2 cells with the learned potential PET-MAD, 64 runs (158 atoms): 4,064 to 5,571 s each on 4 vCPUs (AMD EPYC).", "r²SCAN relaxation, 126 runs (158 atoms): 115 to 1,168 s each on 16 vCPUs (AMD EPYC, Intel Xeon).", "HSE06 single point, 4 runs (158 atoms): 514 to 966 s each on 16 vCPUs (AMD EPYC, Intel Xeon)."]}